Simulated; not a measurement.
{"formula": "PrB2O4Cl", "space_group": "P-1", "property": "electric field gradients and quadrupole couplings", "method": {"name": "r²SCAN", "program": "our DFT code", "known_error": "In our tests on 74 crystals, 83 quadrupole couplings of various elements lay typically 10% from the measured ones, and within 25% four times in five, though small ones can be far off."}, "notes": ["The gradients are for atoms at rest. Vzz is the tensor's principal value of largest size. A coupling is the size of eQVzz/h, for the isotope's tabulated quadrupole moment Q (Stone, IAEA, INDC(NDS)-0833, 2021). A site's number counts its element's sites in the structure's order.", "Any hyperfine field from the 4f moments of Pr is left out.", "The remaining notes are on the crystal's structure and ground state.", "Pr is calculated as trivalent, with its 4f electrons held in the core, so their moment and levels are left out. Its PAW file is pslibrary's, regenerated with an added f projector that was set by agreement with VASP.", "Pr's filled 4f level can really lie above the anions' bands, and narrow the gap greatly.", "The gap in r²SCAN is usually too narrow, unless a real 4f level lies inside it."], "caution": "Some of these results are doubtful; see the notes after them.", "structure": {"cell": {"a": 4.218, "b": 6.573, "c": 8.125, "alpha": 82.1, "beta": 89.05, "gamma": 72.12}, "sites": [["Pr", "2i", 0.2118, 0.0321, 0.2215], ["B", "2i", 0.1692, 0.3489, 0.8533], ["B", "2i", 0.4339, 0.4376, 0.1934], ["O", "2i", 0.0956, 0.464, 0.176], ["O", "2i", 0.163, 0.1525, 0.9206], ["O", "2i", 0.3681, 0.7639, 0.7915], ["O", "2i", 0.4823, 0.3726, 0.8175], ["Cl", "2i", 0.1463, 0.2019, 0.5424]], "relaxed_in": "r²SCAN", "starting_structure": "a measured one from the Crystallography Open Database"}, "values": {"sites": {"Pr": {"Vzz_1e21_V_per_m2": null}, "B1": {"Vzz_1e21_V_per_m2": 2.72, "asymmetry": 0.42, "isotope": "11B", "quadrupole_coupling_size_MHz": 2.67, "highest_NQR_line_MHz": 1.37}, "B2": {"Vzz_1e21_V_per_m2": 2.48, "asymmetry": 0.55, "isotope": "11B", "quadrupole_coupling_size_MHz": 2.43, "highest_NQR_line_MHz": 1.27}, "O1": {"Vzz_1e21_V_per_m2": 8.51, "asymmetry": 0.34, "isotope": "17O", "quadrupole_coupling_size_MHz": 5.27, "highest_NQR_line_MHz": 1.55}, "O2": {"Vzz_1e21_V_per_m2": -5.85, "asymmetry": 0.61, "isotope": "17O", "quadrupole_coupling_size_MHz": 3.62, "highest_NQR_line_MHz": 1.02}, "O3": {"Vzz_1e21_V_per_m2": -4.61, "asymmetry": 0.95, "isotope": "17O", "quadrupole_coupling_size_MHz": 2.85, "highest_NQR_line_MHz": 0.761}, "O4": {"Vzz_1e21_V_per_m2": 8.24, "asymmetry": 0.69, "isotope": "17O", "quadrupole_coupling_size_MHz": 5.1, "highest_NQR_line_MHz": 1.42}, "Cl": {"Vzz_1e21_V_per_m2": -4.1, "asymmetry": 0.59, "Vzz_axis": "at 74° to its shortest bond (to B)", "isotope": "35Cl", "quadrupole_coupling_size_MHz": 8.1, "highest_NQR_line_MHz": 4.28}}}, "ground_state": {"method": "r²SCAN", "program": "our DFT code", "energy_above_hull_meV_per_atom": 0, "magnetic_order_without_4f_moments": "none"}, "notes_on_the_results": {"notes": ["In 10²¹ V/m², Vzz comes out as −7.42 (asymmetry 0.24) at Pr. That isn't given as a value, since the 4f electrons are frozen as a round shell, which leaves out their own gradient.", "By Löwdin's projections, Cl's p orbital along the axis of Vzz holds 1.88 electrons, and the two across it 1.81 each on average. These counts move charge from anions to cations, so they compare only between sites with like neighbours, and to about 0.03 electron. In our tests an imbalance of under 0.2 electron followed the gradient poorly.", "Where the asymmetry is near 1, Vzz's sign and axis say little."]}, "run_times": {"this_property": ["Our DFT code, r²SCAN single point with electric field gradients (16 atoms, 180 k-points): 8 s on 16 vCPUs (AMD EPYC).", "Our DFT code, r²SCAN single point (16 atoms, 180 k-points): 13 s on 16 vCPUs (AMD EPYC).", "Together these used 5.6 vCPU-minutes."]}}